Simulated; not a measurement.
{"title": "Co-reactant's ligand exchange, on amorphous SiO₂ with 4.1 OH per nm²: first SiHCl₃ binds at O–H and loses Cl as HCl; then the grafted group loses Cl as HCl to another O–H; and in this step H₂O replaces the grafted group's Cl with OH, releasing HCl", "sort": "co-reactant's ligand exchange", "process": "Steps of this sort occur in a co-reactant's half-cycle of atomic layer deposition. These molecules and this surface are one of many combinations that were calculated for comparison, and need not be a working process.", "equation": "(O)₂SiHCl* + H₂O → (O)₂SiH(OH)* + HCl", "notation": "A star marks what is bound to the surface. The atoms before a grafted atom count the surface's hydrogens that its ligands have taken, and it may be bonded to more.", "surface": "amorphous SiO₂ with 4.1 OH per nm², carrying the product of O–H* + SiHCl₃ → O–SiHCl₂* + HCl, and then of O–H* + O–SiHCl₂* → (O)₂SiHCl* + HCl. Its Si atom is bonded to two O of the face's own", "molecules": ["SiHCl₃, trichlorosilane (TCS)", "H₂O, water", "HCl, hydrogen chloride"], "series": [{"series": "on amorphous SiO₂ with 4.1 OH per nm²: first SiHL₃ binds at O–H and loses L as HL; then the grafted group loses L as HL to another O–H; and in this step H₂O replaces the grafted group's L with OH, releasing HL", "what_changes": "the ligand L", "here": "Cl"}, {"series": "on amorphous SiO₂ with 4.1 OH per nm²: first a precursor of Si binds at O–H and loses Cl as HCl; then the grafted group loses Cl as HCl to another O–H; and in this step H₂O replaces the grafted group's Cl with OH, releasing HCl", "what_changes": "the rest of the precursor", "here": "SiHCl₃"}, {"series": "on amorphous SiO₂ with 4.1 OH per nm²: H₂O replaces one Cl of grafted SiHCl₃", "what_changes": "the number of ligands lost to the surface before", "here": 2}], "method": {"slab": "The slab was cut from a glass that the learned potential PET-MAD-S 1.6 quenched from the melt, and that r²SCAN+rVV10 relaxed to zero stress. Its lower part is held, and the cut bonds there are capped with H or OH. That potential chose which silanols to condense, and annealed the top, and r²SCAN+rVV10 then chose among several forms. This is one patch of 1.5 nm² of one glass, whose sites differ from each other and from other patches'. It has strained small rings, and hollows about 5 Å deep. The first exchange was kept to silanols with another Si's within 3.2 Å, so that a second is in reach. For this record DFT relaxed all but the 34 held atoms of the slab's 102 (Si₃₀H₁₁O₆₀Cl), in a periodic cell of 12.05 by 12.04 Å at 91° (1.45 nm²) that is 25 Å high. Any DFT that went into making the slab beforehand, as for its lattice constants, was done in our DFT code, another plane-wave PAW code.", "dft": "Plane-wave PAW DFT in VASP 6.6.1, with a cutoff of 500 eV, the Γ point alone, Gaussian smearing of 0.01 eV and a dipole correction. Each gas is one molecule in a box, at the same cutoff. The PAW datasets are VASP's Cl_h, H_GW, O_GW_new and Si, whose projectors are applied in real space on slabs. Structures were converged on r²SCAN+rVV10's own forces, to 0.03 eV/Å unless a doubt says otherwise, by our optimiser, in which a learned potential only chooses the next point. Each energy is then a single point from a fresh start, with its total moment held at a whole number. Where a closed shell on a slab had orbitals that polarise easily, or a narrow gap, a start with opposed moments was tried too, and a triplet if that won, if the gap was narrow or, in r²SCAN+rVV10, if one atom had filled and empty levels close together. A molecule with a small gap was tried at other total moments. Other methods began from r²SCAN+rVV10's moments, and on a slab kept an open shell's total. The lowest state is given, and that search can miss a lower one. The values in HSE06-D3(BJ), rev-vdW-DF2 and RPBE are such single points on r²SCAN+rVV10's structures, and not those methods' own minima or saddles. RPBE has no dispersion term, so can put a state that dispersion binds, as it does a large adsorbed molecule, far too high. Short launches in RPBE start each run, seed its spins, and print the charges of r²SCAN+rVV10's orbitals, which they then hold still. Their energies and forces, of which VASP can warn, aren't used.", "search": "Paths were searched with the potential PET-MAD (PET-MAD-S 1.6, learned from r²SCAN without spin), with D3(BJ) added. From 3 choices of reacting atoms it relaxed 266 poses with the bonds half made, tried to climb from 36 of them to saddles, and drove the bonds from 20 other starts, and found 38 paths, repeats included. The choices were of these sorts: at the grafted Si, with the molecule's hydrogen going straight to the Cl; at the grafted Si, with the molecule's proton passed on by an OH bonded to one Si. A second learned potential made 168 further searches for saddles and relaxed 200 poses of the adsorbed gas. 5 of the lowest paths were then tried in DFT. The record gives one that runs downhill from the gas if there is one, and otherwise the lowest, preferring those without side reactions. Each saddle has a negative curvature in DFT, and was followed down on both sides. A lower path, or another reaction altogether, may exist. Any barrier between the gas and the path's start wasn't searched for in DFT.", "clusters": "A value “on a cluster” is the slab's in HSE06-D3(BJ), plus the named method's less HSE06-D3(BJ)'s on H5ClO3Si, which is cut from each structure around the reacting atoms, with H on its 2 cut bonds. A gas is its own cluster. Those runs are PySCF's, all-electron and scalar-relativistic (X2C), with density fitting and no counterpoise correction. The functionals are in x2c-TZVPPall with added diffuse functions, and the VV10 and rVV10 terms are evaluated on densities that were converged without them. CCSD(T) is on restricted Hartree–Fock orbitals in x2c-TZVPPall, with a frozen core, and without the empty natural orbitals that MP2 and HSE06 hardly fill. MP2 adds those orbitals and the step to x2c-QZVPPall with diffuse functions, without extrapolating. Whatever the cluster leaves out, such as most of a molecule's binding by dispersion, stays the hybrid's. As a test of the cut, the change from r²SCAN+rVV10 to HSE06-D3(BJ) in the barrier differs by 0.02 eV between cluster and slab, or 3% of that value. In six other cases, ωB97M-V's values on a cluster lay a mean 0.07 eV (6%) from its values on the whole slab in our DFT code, mostly binding more, and 0.19 eV (25%) for one adsorption.", "zero_point_terms": "They are harmonic, from the vibrations of 8 atoms at and around the reacting bonds, with all the others held. Each is for r²SCAN+rVV10's own states, and needn't suit a method whose value is between others. DFT's are from central differences of 0.03 Å, which soften the turning of an X–H, so that a free H₂'s or HF's reads up to about 200i cm⁻¹. "}, "known_errors": ["This sort of step missed our check against measurements. Against 4 measured apparent activation energies, of silanes with silica's OH and of water with Al–CH₃, with zero-point terms added, r²SCAN+rVV10 was off by 0.27 eV on average (31% of their mean size), and too low in 2. On the same structures the error was 0.26 eV (30%) in HSE06-D3(BJ), 0.28 eV (33%) in rev-vdW-DF2, 0.48 eV (56%) in RPBE. Of 5 differences over 0.3 eV between those cases, r²SCAN+rVV10 had the right sign in 3, and was off by 0.45 eV (55%) on average. One reference was measured in supercritical CO₂, and one is our slope through two measured rates. No barrier of a metal precursor, or on a nitride, was checked. As a rough test of energies, one molecule's ligand exchanges in r²SCAN+rVV10 released this share of a whole cycle's measured heat, which includes the film's condensation: 72% for Al₂O₃. These checks, and any counts of repeated searches, are from calculations in our DFT code, another code. On our DFT code's structures for 81 cases, VASP's barriers and energies differed from that code's by a mean 0.016 eV in r²SCAN+rVV10 (1.4% of their mean size), by 0.009 eV or less in HSE06-D3(BJ) and RPBE (under 1%), and by 0.031 eV in rev-vdW-DF2 (3%). In the 38 quickest of 64 cases that were repeated whole, r²SCAN+rVV10's values differed by a median 0.013 eV (1%). But three of those searches ended with another path or site, and had values up to fourfold, or 1.5 eV, apart.", "In 97 random steps of this kind, searched with one potential, a second search with twice the tries found a path more than 0.1 eV lower, or one with no barrier, in 16, where barriers averaged 0.9 eV. Three slower ones hadn't ended, and neither search can find a mechanism that wasn't among its routes.", "In our DFT code, a finer k-mesh moved barriers and reaction energies by under 0.01 eV on average (under 1%), and by 0.17 eV at most.", "Energies are electronic ones, extrapolated to no smearing, with no zero-point, thermal or entropy terms and no spin–orbit coupling. They hold for this slab and coverage, and the slab's size wasn't varied for this case."], "doubts": ["Some of these results are doubtful; see the notes after them."], "reacting_bonds": {"site_and_mechanism": "at the grafted Si, with the molecule's hydrogen going straight to the Cl", "bonds_to_form": ["H104–Cl102", "Si100–O103"], "bonds_to_break": ["O103–H104", "Si100–Cl102"]}, "outcome": "Two saddles were found on the path.", "values": [{"quantity": "barrier", "definition": "The energy of saddle 1 less that of the adsorbed complex. It's the path's largest rise from a minimum to a later saddle. The path itself starts 0.34 eV above the latter, and no barrier between those two was calculated. In RPBE, another of the path's saddles or minima gives a larger value, which is the one given.", "eV": {"r²SCAN+rVV10": 0.79, "CCSD(T) on a cluster": 0.91, "HSE06-D3(BJ)": 0.84, "rev-vdW-DF2": 0.8, "RPBE": 1.05, "ωB97M-V on a cluster": 0.82}, "agreement": "The slab's 3 methods with dispersion span 0.05 eV, or 6% of r²SCAN+rVV10's value.", "zero_point_term_to_add_eV": {"r²SCAN+rVV10": 0.04}}, {"quantity": "saddle's energy from the gas", "definition": "The energy of saddle 1 less that of the reactants apart. It's negative where the saddle lies below the gas's level. In RPBE, another of the path's saddles or minima gives a larger value, which is the one given.", "eV": {"r²SCAN+rVV10": 0.2, "CCSD(T) on a cluster": 0.37, "HSE06-D3(BJ)": 0.29, "rev-vdW-DF2": 0.25, "RPBE": 0.76, "ωB97M-V on a cluster": 0.27}, "agreement": "The slab's 3 methods with dispersion agree on the sign, and span 0.09 eV, or 45% of r²SCAN+rVV10's value. RPBE, without dispersion, has the same sign as r²SCAN+rVV10.", "zero_point_term_to_add_eV": {"r²SCAN+rVV10": 0.13}}, {"quantity": "reverse barrier", "definition": "The energy of saddle 1 less that of the path's end. It's the largest such rise on the way back from the path's end. In RPBE, another of the path's saddles or minima gives a larger value, which is the one given.", "eV": {"r²SCAN+rVV10": 0.73, "CCSD(T) on a cluster": 0.85, "HSE06-D3(BJ)": 0.73, "rev-vdW-DF2": 0.7, "RPBE": 0.81, "ωB97M-V on a cluster": 0.73}, "agreement": "The slab's 3 methods with dispersion span 0.03 eV, or 4% of r²SCAN+rVV10's value.", "zero_point_term_to_add_eV": {"r²SCAN+rVV10": 0.11}}, {"quantity": "adsorption energy", "definition": "The energy of the adsorbed complex less that of the reactants apart. It's negative where the gas binds, before it reacts. Only places near the reacting sites were searched.", "eV": {"r²SCAN+rVV10": -0.59, "CCSD(T) on a cluster": -0.54, "HSE06-D3(BJ)": -0.55, "rev-vdW-DF2": -0.55, "RPBE": -0.29, "ωB97M-V on a cluster": -0.54}, "agreement": "The slab's 3 methods with dispersion agree on the sign, and span 0.04 eV, or 7% of r²SCAN+rVV10's value. RPBE, without dispersion, has the same sign as r²SCAN+rVV10.", "zero_point_term_to_add_eV": {"r²SCAN+rVV10": 0.09}}, {"quantity": "reaction energy", "definition": "The energy of the products apart less that of the reactants apart. It's negative where the step releases energy. The surface after was relaxed from this path's end, and may not be in its lowest form.", "eV": {"r²SCAN+rVV10": -0.19, "CCSD(T) on a cluster": -0.18, "HSE06-D3(BJ)": -0.1, "rev-vdW-DF2": -0.12, "RPBE": 0.03, "ωB97M-V on a cluster": -0.15}, "agreement": "The slab's 3 methods with dispersion agree on the sign, and span 0.09 eV, or 47% of r²SCAN+rVV10's value.", "zero_point_term_to_add_eV": {"r²SCAN+rVV10": -0.04}}, {"quantity": "reaction energy to the lowest product found", "definition": "The same equation's energy, to the lowest product found, which DFT relaxed from a like state that this or another case had reached on the same face. This case's series take this value. In it O94 is bonded to H104 and Si72; Si100 is bonded to H101, O103, O99 and O96; O103 is bonded to H105 and Si100; H104 is bonded to O94.", "eV": {"r²SCAN+rVV10": -0.43, "HSE06-D3(BJ)": -0.33, "rev-vdW-DF2": -0.37, "RPBE": -0.26}, "agreement": "The slab's 3 methods with dispersion agree on the sign, and span 0.10 eV, or 23% of r²SCAN+rVV10's value. RPBE, without dispersion, has the same sign as r²SCAN+rVV10."}, {"quantity": "reaction energy before anything leaves", "definition": "The energy of the path's end less that of the reactants apart.", "eV": {"r²SCAN+rVV10": -0.53, "CCSD(T) on a cluster": -0.47, "HSE06-D3(BJ)": -0.44, "rev-vdW-DF2": -0.45, "RPBE": -0.05, "ωB97M-V on a cluster": -0.46}, "agreement": "The slab's 3 methods with dispersion agree on the sign, and span 0.09 eV, or 17% of r²SCAN+rVV10's value. RPBE, without dispersion, has the same sign as r²SCAN+rVV10.", "zero_point_term_to_add_eV": {"r²SCAN+rVV10": 0.02}}, {"quantity": "desorption energy of what leaves", "definition": "The energy of the products apart less that of the path's end. It includes the surface's relaxation afterwards, and no barrier to it was searched for.", "eV": {"r²SCAN+rVV10": 0.35, "CCSD(T) on a cluster": 0.29, "HSE06-D3(BJ)": 0.34, "rev-vdW-DF2": 0.33, "RPBE": 0.08, "ωB97M-V on a cluster": 0.3}, "agreement": "The slab's 3 methods with dispersion agree on the sign, and span 0.02 eV, or 6% of r²SCAN+rVV10's value. RPBE, without dispersion, has the same sign as r²SCAN+rVV10.", "zero_point_term_to_add_eV": {"r²SCAN+rVV10": -0.06}}], "rate_constants": {"about": "log₁₀ of rates in s⁻¹ over one saddle at one site, by harmonic transition-state theory. Each takes its method's energies, and r²SCAN+rVV10's quantum vibrations of the atoms that the zero-point terms cover, with those under 50 cm⁻¹ raised to that. The spread is that of the methods with dispersion. It isn't the whole error, since tunnelling, other paths, anharmonic motion and the other atoms' entropy are left out. None is given where a barrier is too low for the theory, or from a molecule that the method binds by under 3kT. They haven't been checked against measurements, and aren't rates of growth or etching.", "tables": [{"of": "From the gas over saddle 1. It's for a free site and an ideal gas at 1 Torr, and holds while adsorbed molecules mostly desorb again. None is given where they would mostly fill the site.", "rates": [{"celsius": 100, "log10_per_second": {"r²SCAN+rVV10": -3.1, "CCSD(T) on a cluster": -5.4, "HSE06-D3(BJ)": -4.3, "rev-vdW-DF2": -3.7, "RPBE": -10.4, "ωB97M-V on a cluster": -4.0}, "spread_in_decades": 2.3}, {"celsius": 200, "log10_per_second": {"r²SCAN+rVV10": -2.3, "CCSD(T) on a cluster": -4.1, "HSE06-D3(BJ)": -3.2, "rev-vdW-DF2": -2.8, "RPBE": -8.1, "ωB97M-V on a cluster": -3.0}, "spread_in_decades": 1.8}, {"celsius": 300, "log10_per_second": {"r²SCAN+rVV10": -1.7, "CCSD(T) on a cluster": -3.3, "HSE06-D3(BJ)": -2.5, "rev-vdW-DF2": -2.2, "RPBE": -6.5, "ωB97M-V on a cluster": -2.4}, "spread_in_decades": 1.6}, {"celsius": 400, "log10_per_second": {"r²SCAN+rVV10": -1.3, "CCSD(T) on a cluster": -2.6, "HSE06-D3(BJ)": -2.0, "rev-vdW-DF2": -1.7, "RPBE": -5.4, "ωB97M-V on a cluster": -1.9}, "spread_in_decades": 1.3}]}, {"of": "From the adsorbed complex over saddle 1. The molecule can desorb instead, so this doesn't rank gases by how readily they react.", "rates": [{"celsius": 100, "log10_per_second": {"r²SCAN+rVV10": -0.3, "CCSD(T) on a cluster": -2.0, "HSE06-D3(BJ)": -1.0, "rev-vdW-DF2": -0.4, "RPBE": -3.6, "ωB97M-V on a cluster": -0.7}, "spread_in_decades": 1.7}, {"celsius": 200, "log10_per_second": {"r²SCAN+rVV10": 1.9, "CCSD(T) on a cluster": 0.6, "HSE06-D3(BJ)": 1.4, "rev-vdW-DF2": 1.8, "RPBE": -0.7, "ωB97M-V on a cluster": 1.6}, "spread_in_decades": 1.3}, {"celsius": 300, "log10_per_second": {"r²SCAN+rVV10": 3.3, "CCSD(T) on a cluster": 2.3, "HSE06-D3(BJ)": 2.9, "rev-vdW-DF2": 3.3, "RPBE": 1.2, "ωB97M-V on a cluster": 3.1}, "spread_in_decades": 1.0}, {"celsius": 400, "log10_per_second": {"r²SCAN+rVV10": 4.3, "CCSD(T) on a cluster": 3.4, "HSE06-D3(BJ)": 4.0, "rev-vdW-DF2": 4.3, "RPBE": 2.5, "ωB97M-V on a cluster": 4.1}, "spread_in_decades": 0.9}]}, {"of": "Backwards from the path's end over saddle 1. The molecule can desorb instead, so this doesn't rank gases by how readily they react.", "rates": [{"celsius": 100, "log10_per_second": {"r²SCAN+rVV10": -0.2, "CCSD(T) on a cluster": -1.7, "HSE06-D3(BJ)": -0.1, "rev-vdW-DF2": 0.3, "RPBE": null, "ωB97M-V on a cluster": -0.1}, "spread_in_decades": 2.0}, {"celsius": 200, "log10_per_second": {"r²SCAN+rVV10": 2.1, "CCSD(T) on a cluster": 0.9, "HSE06-D3(BJ)": 2.2, "rev-vdW-DF2": 2.5, "RPBE": null, "ωB97M-V on a cluster": 2.2}, "spread_in_decades": 1.6}, {"celsius": 300, "log10_per_second": {"r²SCAN+rVV10": 3.6, "CCSD(T) on a cluster": 2.6, "HSE06-D3(BJ)": 3.7, "rev-vdW-DF2": 4.0, "RPBE": null, "ωB97M-V on a cluster": 3.7}, "spread_in_decades": 1.4}, {"celsius": 400, "log10_per_second": {"r²SCAN+rVV10": 4.7, "CCSD(T) on a cluster": 3.8, "HSE06-D3(BJ)": 4.7, "rev-vdW-DF2": 5.0, "RPBE": null, "ωB97M-V on a cluster": 4.7}, "spread_in_decades": 1.2}]}]}, "notes": ["The first search's path had its top at +0.20 eV from the reactants apart in r²SCAN+rVV10, and a saddle at which none of the step's bonds was clearly changing. So the search was repeated from another seed. That gave a path whose saddles and end reach +0.20 eV, and whose last energy, with any further reactions, is -0.19 eV. It was less sound or not clearly better, so this record gives the first. The first's last energy is -0.19 eV.", "HSE06-D3(BJ)'s exact exchange is on VASP's coarser grid (PRECFOCK = Fast). "], "states": {"about": "All of these are r²SCAN+rVV10's, unless a key names another method. An atom's number is its place in the cell, and a bonded neighbour is any atom within about 1.3 times the sum of the covalent radii, which at a saddle can be a mere contact. Energies count from the surface before the step, with any arriving gas far away. An imaginary wavenumber is from DFT's curvature along a direction that the optimiser's model gave, so its size is roughly a lower limit. Stiff vibrations are the harmonic ones above 1300 cm⁻¹, of the atoms around the reacting bonds alone. A slab's gap and edges are those of the whole thin slab at its k-points, surface states and underside included, so they aren't the material's own. Where a molecule has no bound empty level, its LUMO is a state of its box. The dipole is the whole cell's, and is positive where its positive end is on top. Bader's charges are from VASP's smooth valence density, in basins that critic2 found, and in tests lay up to 0.23 e from those of our DFT code (about 6% of Si's, and 10% of H's). ", "in_order": [{"state": "the surface before the step", "is": "a minimum", "lengths_Å": {"Si100–Cl102": 2.02}, "stiff_vibrations_per_cm": [2342], "bonded_neighbours_Å": {"Si100": "H101 1.46, O99 1.62, O96 1.64, Cl102 2.02", "Cl102": "Si100 2.02"}, "bader_charges_e": {"Si100": 3.03, "Cl102": -0.75}, "gap_eV": {"r²SCAN+rVV10": 6.46, "HSE06-D3(BJ)": 7.57}, "band_edges_from_the_vacuum_eV": {"r²SCAN+rVV10": {"highest_filled": -8.54, "lowest_empty": -2.08}, "HSE06-D3(BJ)": {"highest_filled": -9.47, "lowest_empty": -1.89}}, "dipole_e_Å": -0.66}, {"state": "the arriving gas", "is": "a molecule of H₂O", "lengths_Å": {"O103–H104": 0.96}, "stiff_vibrations_per_cm": [1629, 3778, 3882], "bonded_neighbours_Å": {"O103": "H104 0.96, H105 0.96", "H104": "O103 0.96"}, "bader_charges_e": {"O103": -1.25, "H104": 0.62}, "homo_lumo_gap_eV": {"r²SCAN+rVV10": 7.19, "HSE06-D3(BJ)": 7.95}}, {"state": "the adsorbed complex", "is": "a minimum off the path, the lowest that was found with the gas whole, which may lie at another site", "energy_eV": -0.59, "lengths_Å": {"O103–H104": 0.96, "O103–H97": 1.72, "H105–O94": 2.0}, "stiff_vibrations_per_cm": [1651, 2359, 3644, 3843], "bonded_neighbours_Å": {"O94": "H95 0.97, Si72 1.62", "H97": "O98 0.99", "O103": "H104 0.96, H105 0.97", "H104": "O103 0.96", "H105": "O103 0.97"}, "bader_charges_e": {"O94": -1.51, "H97": 0.72, "O103": -1.29, "H104": 0.64, "H105": 0.68, "sum over the atoms from the gas": 0.02}, "gap_eV": {"r²SCAN+rVV10": 6.23, "HSE06-D3(BJ)": 7.35}, "dipole_e_Å": -0.41}, {"state": "the path's start", "is": "a minimum", "energy_eV": -0.25, "lengths_Å": {"H104–Cl102": 3.45, "Si100–O103": 3.14, "O103–H104": 0.96, "Si100–Cl102": 2.02}}, {"state": "saddle 1", "is": "a saddle", "energy_eV": 0.2, "lengths_Å": {"H104–Cl102": 2.28, "Si100–O103": 1.92, "O103–H104": 0.97, "Si100–Cl102": 2.18}, "angles_deg": {"O103–H104–Cl102": 102, "Si100–Cl102–H104": 65, "H104–O103–Si100": 109, "Cl102–Si100–O103": 81}, "stiff_vibrations_per_cm": [1605, 2338, 3055, 3666], "bonded_neighbours_Å": {"Si100": "H101 1.46, O99 1.65, O96 1.71, O103 1.92, Cl102 2.18", "Cl102": "Si100 2.18", "O103": "H104 0.97, H105 1.00, Si100 1.92", "H104": "O103 0.97"}, "bader_charges_e": {"Si100": 3.04, "Cl102": -0.75, "O103": -1.38, "H104": 0.67}, "gap_eV": {"r²SCAN+rVV10": 5.91, "HSE06-D3(BJ)": 6.82}, "dipole_e_Å": -0.47}, {"state": "intermediate 1", "is": "a minimum", "energy_eV": 0.07, "lengths_Å": {"H104–Cl102": 2.17, "Si100–O103": 1.82, "O103–H104": 0.98, "Si100–Cl102": 2.32}}, {"state": "saddle 2", "is": "a saddle", "energy_eV": 0.11, "lengths_Å": {"H104–Cl102": 1.87, "Si100–O103": 1.76, "O103–H104": 1.03, "Si100–Cl102": 2.62}, "angles_deg": {"O103–H104–Cl102": 132, "Si100–Cl102–H104": 55, "H104–O103–Si100": 100, "Cl102–Si100–O103": 72}, "stiff_vibrations_per_cm": [1503, 2414, 2682, 3075], "bonded_neighbours_Å": {"Si100": "H101 1.45, O99 1.62, O96 1.67, O103 1.76, Cl102 2.62", "Cl102": "Si100 2.62", "O103": "H105 1.00, H104 1.03, Si100 1.76", "H104": "O103 1.03"}, "bader_charges_e": {"Si100": 3.04, "Cl102": -0.71, "O103": -1.43, "H104": 0.67}, "gap_eV": {"r²SCAN+rVV10": 5.56, "HSE06-D3(BJ)": 6.39}, "dipole_e_Å": -0.69}, {"state": "the path's end", "is": "a minimum", "energy_eV": -0.53, "lengths_Å": {"H104–Cl102": 1.31, "Si100–O103": 1.64, "O103–H104": 1.82, "Si100–Cl102": 3.71}, "stiff_vibrations_per_cm": [2368, 2579, 3764], "bonded_neighbours_Å": {"Si100": "H101 1.46, O99 1.63, O96 1.63, O103 1.64", "Cl102": "H104 1.31", "O103": "H105 0.97, Si100 1.64", "H104": "Cl102 1.31"}, "bader_charges_e": {"Si100": 3.09, "Cl102": -0.4, "O103": -1.45, "H104": 0.39}, "gap_eV": {"r²SCAN+rVV10": 6.48, "HSE06-D3(BJ)": 7.43}, "dipole_e_Å": -0.59}, {"state": "the surface after the step", "is": "a minimum", "lengths_Å": {"Si100–O103": 1.62}, "stiff_vibrations_per_cm": [2351, 3797], "bonded_neighbours_Å": {"Si100": "H101 1.46, O103 1.62, O99 1.63, O96 1.65", "O103": "H105 0.96, Si100 1.62"}, "bader_charges_e": {"Si100": 3.09, "O103": -1.48}, "gap_eV": {"r²SCAN+rVV10": 6.46, "HSE06-D3(BJ)": 7.53}, "band_edges_from_the_vacuum_eV": {"r²SCAN+rVV10": {"highest_filled": -8.46, "lowest_empty": -1.99}, "HSE06-D3(BJ)": {"highest_filled": -9.35, "lowest_empty": -1.82}}, "dipole_e_Å": -0.61}, {"state": "the leaving gas", "is": "a molecule of HCl", "lengths_Å": {"H104–Cl102": 1.28}, "stiff_vibrations_per_cm": [2973], "bonded_neighbours_Å": {"Cl102": "H104 1.28", "H104": "Cl102 1.28"}, "bader_charges_e": {"Cl102": -0.29, "H104": 0.29}, "homo_lumo_gap_eV": {"r²SCAN+rVV10": 7.8, "HSE06-D3(BJ)": 8.31}}]}, "structures": {"about": "Positions in Å of the reacting groups and the atoms that hold them, with the vacuum along +z. The slab is periodic in its plane, so two bonded atoms may be printed a cell apart. The minima and saddles are r²SCAN+rVV10's.", "the path's start": "O96 8.48 5.20 15.69; O99 11.10 5.37 15.78; Si100 9.79 4.92 16.65; H101 9.90 3.50 16.96; Cl102 9.72 6.11 18.29; O103 7.98 3.40 18.71; H104 7.35 3.82 19.30; H105 7.44 2.96 18.03", "saddle 1": "O96 8.60 5.15 15.64; O99 11.09 5.43 15.74; Si100 9.96 4.44 16.41; H101 10.03 3.13 15.76; Cl102 11.29 4.11 18.10; O103 8.66 3.99 17.74; H104 9.11 3.55 18.48; H105 7.97 3.40 17.32", "saddle 2": "O96 8.60 5.11 15.51; O99 11.09 5.57 15.97; Si100 10.00 4.37 16.04; H101 10.17 3.25 15.14; Cl102 11.82 3.10 17.43; O103 9.27 3.88 17.57; H104 10.05 3.34 17.97; H105 8.48 3.31 17.32", "the path's end": "O96 8.44 5.21 15.60; O99 11.05 5.46 15.88; Si100 9.81 4.43 16.05; H101 10.04 3.28 15.18; Cl102 12.55 2.71 17.85; O103 9.76 4.00 17.62; H104 11.40 3.32 17.99; H105 9.05 3.38 17.84"}, "notes_on_the_results": {"doubts": ["At saddle 1 none of the step's own bonds is clearly forming or breaking: each is either well beyond a bond's length or little changed by the unstable mode, in which Cl102 moves most. So it's either a very loose saddle or that of another motion on the way, such as a group's turning. Values that rest on it are this path's, and a better path may lie lower."]}, "run_times": ["search for the lowest product with the learned potential PET-MAD and D3(BJ), 3 runs (104 to 106 atoms): 517 to 702 s each on 16 vCPUs (AMD EPYC).", "first guesses at the step's saddles with the learned potential PET-MAD and D3(BJ), 4 runs (104 to 106 atoms): 329 to 606 s each on 16 vCPUs (AMD EPYC, Intel Xeon).", "relaxations with a learned potential, and not DFT, 5 runs (102 to 105 atoms): 15 to 37 s each on one shared H100.", "checks of the proposed structures with the learned potential PET-MAD and D3(BJ), 5 runs (104 to 106 atoms): 50 to 663 s each on 8 vCPUs (AMD EPYC, Intel Xeon).", "search for the step's paths with the learned potential PET-MAD and D3(BJ), 2 runs (105 atoms): 4,796 to 7,155 s each on 16 vCPUs (AMD EPYC).", "searches for saddles and their ends with a learned potential, and not DFT, 6 runs (105 atoms): 14 to 261 s each on one shared H100.", "single points of a molecule or a capped cluster in HSE06-D3(BJ), ωB97M-V, r²SCAN+rVV10, in a triple-zeta basis, in PySCF, 8 runs (2 to 10 atoms): 7 to 62 s each on 8 vCPUs (AMD EPYC, Intel Xeon).", "CCSD(T) of a molecule or a capped cluster in a triple-zeta basis, with MP2 in a quadruple-zeta one, in PySCF, 8 runs (2 to 10 atoms): 6 to 65 s each on 8 vCPUs (AMD EPYC, Intel Xeon)."]}